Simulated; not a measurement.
{"formula": "Cs3Pb4F12", "space_group": "Im-3m", "property": "Bader charges", "method": {"name": "r²SCAN, with Bader's analysis of the density", "program": "our DFT code", "known_error": "In our tests on over 100 crystals, our DFT code's and VASP's mean charges of an element differed by 0.01 e in the median, and by about 0.3 e at most, in perchlorates, where our DFT code's match a calculation with all the electrons."}, "notes": ["A Bader charge is not an oxidation state: in a salt it's usually smaller, and in an alloy it also counts how the atoms share the space.", "Our own script averages the atoms' charges, and gives any maximum of the density on a bond between two like atoms of a non-metal or metalloid to those atoms.", "Electrons between the atoms, as in an electride, count as an atom's unless the density has a maximum there.", "The values leave out spin–orbit coupling."], "caution": "The crystal's structure or ground state is in some doubt; see the notes after the results.", "values": {"mean_charges_e": {"Cs": 0.92, "Pb": 1.69, "F": -0.79}, "mean_basin_volumes_Å3": {"Cs": 35.4, "Pb": 20.4, "F": 17.2}}, "structure": {"cell": {"a": 9.494}, "sites": [["Cs", "6b", 0, 0.5, 0.5], ["Pb", "8c", 0.25, 0.25, 0.25], ["F", "24h", 0, 0.2615, 0.2615]], "relaxed_in": "r²SCAN", "starting_structure": "a calculated one from the Alexandria database"}, "ground_state": {"method": "r²SCAN", "program": "our DFT code", "energy_above_hull_meV_per_atom": 46, "magnetic_order": "none"}, "notes_on_the_results": {"notes": ["The basins leave out 8% of the cell, where the density is under 0.001 electrons per bohr³.", "The remaining notes are on the crystal's structure and ground state.", "The crystal's relaxation began in space group Im-3 with 19 atoms in the primitive cell, and ended within 0.03 Å of the higher symmetry of space group Im-3m.", "In our runs, under 1% of the halogen-rich crystals that began from a measured structure were metals without moments. So the real crystal may distort, split its valences or take moments, and have a gap, though HSE06 seldom opened one in such a metal's own structure."]}, "run_times": {"this_property": ["Our DFT code, r²SCAN single point with Bader charges (19 atoms, 6×6×6 k-mesh): 32 s on 4 vCPUs (Intel Xeon)."]}}